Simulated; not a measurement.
{"formula": "Hf5Co2Pt", "space_group": "I4/mcm", "property": "orbital make-up of the electronic states", "method": {"name": "r²SCAN, with Löwdin's projections of the states", "program": "our DFT code", "known_error": "In our tests on 61 crystals, our DFT code and VASP agreed within 0.05 eV on a centre and 1 point on a share nine times in ten, but another choice of orbitals often changes a share by 10 to 60% of itself, and typically moves a centre by 0.1 eV, or by 0.3 for an early metal's d and 0.7 for a metal's p."}, "notes": ["Our DFT code projects the states on free atoms' orbitals, made orthogonal by Löwdin's method, and our own script averages over energy, so counts and shares are approximate.", "A shell's centre is the mean energy of the middle 80% of its filled states, over all its element's atoms, and its marks are the means around their 10% and 90% points. Its count includes its share of the bonds, so a formally empty shell has one too.", "Energies are from the Fermi level, and states are counted down to −12 eV, or −17 for Hf 5d. A shell may have gaps between its marks, so its centre is a mean and needn't be a level. Weight in a distant band can pull a mark far out, and the centre too.", "Densities of states are of both spins, and are converged to about 5%, except beside narrow peaks and in dips. Those at the Fermi level are averaged over about 0.1 eV, so beside a steep edge they take in its tail.", "The rest of the states lies in shells that aren't named, such as most elements' outer s, or in no orbital, as between the atoms. Most metals' empty p shells aren't projected on, so their neighbours' counts and shares take in part of that weight.", "These states are calculated without spin–orbit coupling, which would split Hf 5d and Pt 5d.", "The remaining notes are on the crystal's structure and ground state.", "r²SCAN puts the magnetic metals Cr, Fe and Co too low in energy beside many of their compounds, so one that has been made can seem unstable, most of all where that element is among its competing phases."], "values": {"filled_shells": {"Hf 5d": {"electrons_per_atom": 3.1, "centre_eV": -2.28, "lower_mark_eV": -4.8, "upper_mark_eV": -0.3}, "Co 3d": {"electrons_per_atom": 7.9, "centre_eV": -2.05, "lower_mark_eV": -3.2, "upper_mark_eV": -0.9}, "Pt 5d": {"electrons_per_atom": 8.7, "centre_eV": -4.46, "lower_mark_eV": -5.0, "upper_mark_eV": -3.0}}, "states_at_the_fermi_level_per_eV_per_atom": 1.11, "mean_states_per_eV_per_atom_in_ranges_from_the_fermi_level": {"−1.5 to 0 eV": 0.98, "−0.3 to 0 eV": 0.94, "0 to 0.3 eV": 1.25, "0 to 1.5 eV": 1.01}, "shares_at_the_fermi_level_percent": {"Hf 5d": 62, "Co 3d": 20, "Pt 5d": 3, "the rest": 15}, "states_at_the_fermi_level_per_eV_per_atom_of_its_element": {"Hf 5d": 1.1, "Co 3d": 0.89, "Pt 5d": 0.24}}, "structure": {"cell": {"a": 6.587, "c": 13.269}, "sites": [["Hf", "4c", 0, 0, 0], ["Hf", "16l", 0.1667, 0.6667, 0.1442], ["Co", "8h", 0.367, 0.867, 0], ["Pt", "4a", 0, 0, 0.25]], "relaxed_in": "r²SCAN", "starting_structure": "a calculated one from the Alexandria database"}, "ground_state": {"method": "r²SCAN", "program": "our DFT code", "energy_above_hull_meV_per_atom": 91, "magnetic_order": "none"}, "notes_on_the_results": {"notes": ["Within 1.5 eV of the Fermi level the density of states, per eV and atom and averaged over about 0.1 eV, is highest (1.32) at −1.40 eV. Within 1.5 eV of the Fermi level it is lowest (0.78) at −0.45 eV."]}, "run_times": {"this_property": ["Our DFT code, r²SCAN single point with density of states (16 atoms, 6×6×6 k-mesh, 11×11×11 k-mesh for the density of states): 76 s on 16 vCPUs (Intel Xeon)."]}}